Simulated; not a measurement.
{"formula": "La5PTe5", "space_group": "C2/m", "property": "relaxed structure and formation energy", "method": {"name": "r²SCAN+rVV10", "program": "dft"}, "notes": ["A learned potential took the relaxation's first steps, and DFT finished it. No distortion of lower symmetry was looked for, except any that an order of spins or orbitals brings, so the crystal may be unstable against one.", "The values with spin–orbit coupling rest on a further run, with no atom moved. All the others leave it out.", "The hull is built from a list of measured and predicted phases of these elements, in the same method. Most of those were relaxed by a learned potential and then loosely by DFT, which in a few left the potential's cell as it was.", "The states at the Fermi level are averaged over about 0.1 eV.", "A label such as La1 counts that element's sites, in the structure's order.", "The formation energy is relative to double hcp La, black P (measured enthalpies usually start from red P or else from white P, which lies higher) and trigonal Te.", "Our list of phases has no other structure of this formula, so none was compared."], "structure": {"cell": {"a": 14.299, "b": 6.378, "c": 8.958, "beta": 108.67}, "sites": [["La", "2a", 0, 0, 0], ["La", "4i", 0.3437, 0, 0.682], ["La", "4i", 0.3446, 0, 0.1598], ["P", "2b", 0, 0.5, 0], ["Te", "2d", 0, 0.5, 0.5], ["Te", "4i", 0.1638, 0, 0.8253], ["Te", "4i", 0.1714, 0, 0.3356]], "relaxed_in": "r²SCAN+rVV10", "before_relaxation": {"source": "a calculated one from the Alexandria database", "space_group": "C2/m", "cell": {"a": 14.334, "b": 6.404, "c": 8.999, "beta": 108.78}, "sites": [["La", "2a", 0, 0, 0], ["La", "4i", 0.3435, 0, 0.6826], ["La", "4i", 0.345, 0, 0.1591], ["P", "2b", 0, 0.5, 0], ["Te", "2d", 0, 0.5, 0.5], ["Te", "4i", 0.164, 0, 0.8262], ["Te", "4i", 0.1723, 0, 0.335]]}}, "values": {"formation_energy_eV_per_atom": -1.84, "energy_above_hull_meV_per_atom": 49, "cohesive_energy_eV_per_atom": 5.22, "band_gap_eV": 0.0, "states_at_fermi_level_per_eV_per_atom": 0.4, "unenhanced_sommerfeld_coefficient_mJ_per_K2_per_mol_of_atoms": 0.95, "density_g_per_cm3": 5.85, "volume_Å3_per_atom": 35.18, "magnetic_order": "none", "formation_energy_with_spin_orbit_eV_per_atom": -1.835, "band_gap_with_spin_orbit_eV": 0.0, "states_at_fermi_level_with_spin_orbit_per_eV_per_atom": 0.4, "dimensions_of_bonding": 3, "is_polar": false, "nearest_neighbours_Å": {"La–P": 3.0, "La–Te": 3.14}, "neighbours": {"La1": "2 P at 3.19 Å and 4 Te at 3.21 Å [LaP₂Te₄ octahedron]", "La2 and La3": "1 P at 3.00 to 3.01 Å and 5 Te at 3.14 to 3.33 Å [LaPTe₅ octahedron, angles 86 to 94°]", "P": "6 La (2 at 3.00, 2 at 3.01 and 2 at 3.19 Å)", "Te1": "4 La (2 at 3.14 and 2 at 3.16 Å)", "Te2": "5 La at 3.20 to 3.27 Å", "Te3": "5 La at 3.20 to 3.33 Å"}, "lowest_mixture_of_other_formulas": [{"formula": "La2Te3", "space_group": "Pnma", "share_of_atoms": 0.455, "formation_energy_eV_per_atom": -1.885, "structure_is_by_analogy": true}, {"formula": "La2PTe", "space_group": "R-3m", "share_of_atoms": 0.273, "formation_energy_eV_per_atom": -1.913, "structure_is_from": "Alexandria"}, {"formula": "La6PTe5", "space_group": "C2/m", "share_of_atoms": 0.273, "formation_energy_eV_per_atom": -1.871, "structure_is_from": "Alexandria"}], "energy_above_that_mixture_meV_per_atom": 49}, "notes_on_the_results": {"notes": ["Through its 2 P and 4 Te, La1 shares edges with 10 La, and corners with 6 La (La–P/Te–La 175 to 180°). Through its 1 P and 5 Te, La2 shares edges with 9 La, and corners with 6 La (La–P/Te–La 172 to 180°). Through its 1 P and 5 Te, La3 shares edges with 10 La, and corners with 4 La (La–P/Te–La 173 to 180°).", "No lower state came from starting with parallel spins."], "on_the_method": {"known_error": "On compounds with a large volume per atom in our tests, it missed measured formation enthalpies by 0.06 eV per atom and volumes by 1.7% on average. Its competing phases and elements may have used any of our builds. Put on one zero, their energies agreed within 0.13 meV per atom in nine of ten, but about one magnetic run in fifty ended in another state."}}, "run_times": {"relaxation_and_ground_state": ["The learned potential PET-MAD, first guess at the structure, which DFT may not use (11 atoms): 9 s on 4 vCPUs (Intel Xeon).", "r²SCAN+rVV10 single point (11 atoms, 30 k-points, spin-polarised): 36 s on 4 vCPUs (AMD EPYC).", "r²SCAN+rVV10 single point, 3 runs (11 atoms, 100 k-points, light settings): from 7 s to 13 s (spin-polarised) on 16 vCPUs (AMD EPYC), summing to 31 s.", "r²SCAN+rVV10 relaxation, 2 runs (11 atoms): 24 s (108 k-points, 6 steps) and 31 s (240 k-points, 5 steps) on 16 vCPUs (AMD EPYC).", "r²SCAN+rVV10 single point with band energies (11 atoms, 135 k-points, bands at 164 k-points): 20 s on 16 vCPUs (AMD EPYC).", "r²SCAN+rVV10 single point with density of states (11 atoms, 50 k-points, 400-point k-mesh for the density of states): 27 s on 16 vCPUs (AMD EPYC).", "r²SCAN+rVV10+SOC single point with density of states (11 atoms, 50 k-points, 400-point k-mesh for the density of states): 59 s on 16 vCPUs (AMD EPYC).", "Together these used 54 vCPU-minutes."]}}